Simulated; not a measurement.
{"formula": "C16H28N6O16U2", "space_group": "P-1", "property": "effective masses", "method": {"name": "r²SCAN+rVV10 without spin–orbit coupling or phonons, as the bare bands' conductivity masses, averaged over each edge's carriers at 300 K", "program": "The DFT code and BoltzTraP2 26.3.1"}, "notes": ["A carrier's mass is the harmonic mean over directions.", "The distance to the next band is the least at one k-point, among the states within 0.1 eV of the edge.", "A density-of-states mass gives the effective density of states at 300 K, and can lie under the conductivity mass where a band isn't parabolic.", "Values are capped at 50 mₑ. A heavier mass is only rough, and the interpolation's noise can make it far too light.", "In reality an actinide's 5f bands are much changed by spin–orbit coupling and by correlation, which are left out, so the figures for any edge that is made of them are only a rough guide.", "Coordinates of k are in the reciprocal axes of the conventional cell.", "The remaining notes are on the crystal's structure and ground state.", "In a crystal of molecules, the gap in r²SCAN+rVV10 was typically 35 to 45% narrower than by G₀W₀ in our tests.", "With spin–orbit coupling a gap in r²SCAN+rVV10 is usually too narrow, so it needn't be nearer the real one than the gap without."], "structure": {"cell": {"a": 8.69, "b": 8.647, "c": 9.474, "alpha": 68.29, "beta": 81.19, "gamma": 69.05}, "sites": [["N", "2i", -0.0046, 0.3159, 0.0188], ["N", "2i", 0.1244, 0.8529, 0.3063], ["N", "2i", 0.3949, 0.2384, 0.4039], ["H", "2i", 0.0434, 0.2121, 0.3719], ["H", "2i", 0.0823, 0.5873, 0.6089], ["H", "2i", 0.1206, 0.8928, 0.1911], ["H", "2i", 0.1891, 0.8807, 0.6034], ["H", "2i", 0.1795, 0.4583, 0.354], ["H", "2i", 0.2757, 0.9743, 0.3453], ["H", "2i", 0.3119, 0.6646, 0.6183], ["H", "2i", 0.3039, 0.6137, 0.1334], ["H", "2i", 0.3292, 0.47, 0.4539], ["H", "2i", 0.3768, 0.7554, 0.3533], ["H", "2i", 0.3865, 0.1482, 0.5085], ["H", "2i", 0.4002, 0.3475, 0.071], ["H", "2i", 0.4023, 0.6584, 0.8981], ["H", "2i", 0.4876, 0.553, 0.2271], ["U", "2i", 0.2747, 0.1207, 0.8643], ["C", "2i", 0.0116, 0.793, 0.398], ["C", "2i", 0.0586, 0.7297, 0.5607], ["C", "2i", 0.2135, 0.7784, 0.554], ["C", "2i", 0.262, 0.8443, 0.3834], ["C", "2i", 0.3116, 0.4276, 0.3641], ["C", "2i", 0.394, 0.5046, 0.2111], ["C", "2i", 0.4752, 0.3493, 0.1531], ["C", "2i", 0.4864, 0.191, 0.2926], ["O", "2i", 0.0105, 0.6748, 0.1176], ["O", "2i", 0.1228, 0.6116, 0.9152], ["O", "2i", 0.1159, 0.2131, 0.6428], ["O", "2i", 0.1347, 0.2246, 0.0813], ["O", "2i", 0.1974, 0.9401, 0.9612], ["O", "2i", 0.337, 0.3091, 0.7593], ["O", "2i", 0.4299, 0.9667, 0.6928], ["O", "2i", 0.4562, 0.0399, 0.0548]], "relaxed_in": "r²SCAN+rVV10", "starting_structure": "a measured one from the Crystallography Open Database"}, "values": {"electron_mass_mₑ": "over 50", "electron_masses_by_direction_mₑ": {"at 8° from a": "over 50", "at 15° from b": "over 50", "at 8° from the normal to the ab plane": "over 50"}, "electron_density_of_states_mass_mₑ": 28, "effective_density_of_conduction_states_at_300_K_per_cm3": 3.7e+21, "conduction_bottom_at": "zone-boundary point k = (0, 0, 0.5)", "distance_to_the_next_conduction_band_eV": 0.03, "hole_mass_mₑ": "over 50", "hole_masses_by_direction_mₑ": {"at 2° from [1−1−1]": "over 50", "at 5° from [1−11]": "over 50", "at 15° from [110]": "over 50"}, "hole_density_of_states_mass_mₑ": 24, "effective_density_of_valence_states_at_300_K_per_cm3": 2.9e+21, "valence_top_at": "zone-boundary point k = (0.5, 0.5, 0.5)", "distance_to_the_next_valence_band_eV": 0.81}, "ground_state": {"method": "r²SCAN+rVV10", "program": "dft", "energy_above_hull_meV_per_atom": 290, "magnetic_order": "none"}, "notes_on_the_results": {"notes": ["Electrons, whose edge lies at the zone-boundary point k = (0, 0, 0.5): 1400 mₑ at 8° from a, 8600 at 15° from b and 22000 at 8° from the normal to the ab plane, with a harmonic mean of 3400. Their density-of-states mass, with all bands and valleys, is 27.8 mₑ. At the edge's own wavevector, the next band lies 0.04 eV higher. Among the states within 0.1 eV of the edge, that vertical distance falls to about 0.03 eV.", "The valence band comes within 0.02 eV of its top at the zone-boundary point k = (0, 0, 0.5) too.", "Holes, whose edge lies at the zone-boundary point k = (0.5, 0.5, 0.5): 2800 mₑ at 2° from [1−1−1], 3700 at 5° from [1−11] and 51000 at 15° from [110], with a harmonic mean of 4600. Their band comes within 0.02 eV of that edge at the zone-boundary point k = (0, 0, 0.5), where the gap counts as direct. Their density-of-states mass, with all bands and valleys, is 23.7 mₑ. At the edge's own wavevector, the next band lies 0.86 eV lower. Among the states within 0.1 eV of the edge, that vertical distance falls to about 0.81 eV."], "on_the_method": {"known_error": "We have no test on crystals of molecules or on bands as narrow as its electrons' and holes', whose masses depend strongly on the functional, and whose real carriers often hop as small polarons."}}, "run_times": {"this_property": ["r²SCAN+rVV10 single point with band energies, 5 runs (68 atoms, 18 k-points): from 8 s (bands at 1 k-point) to 72 s (bands at 320 k-points) on 16 vCPUs, summing to 3.4 min.", "BoltzTraP2, band interpolation and Boltzmann transport (68 atoms, 8 bands, 51 irreducible k-points): 3 s on 4 vCPUs (AMD EPYC).", "Together these used 54 vCPU-minutes."]}}